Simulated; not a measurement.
{"formula": "ZnSiSb2", "space_group": "I-42d", "property": "point defect", "of": {"defect": "Fe on Zn's site"}, "method": {"name": "HSE06 supercell at one k-point, with the atoms held where r²SCAN+rVV10 left them after a search in PBEsol, and corrected for its size", "program": "VASP 6.6.1, with our DFT code for the band gap and the permittivities, and pydefect 0.10.1 for the correction", "known_error": "Twelve levels of V to Ni in five semiconductors, none an oxide or halide, lay 0.2 eV too near the valence band on average and up to 0.75."}, "notes": ["Charges from +2 to −4 were calculated, in a supercell of 48 atoms whose images lie 11.2 Å apart. There, at one mean-value k-point, away from Γ, VASP relaxed 36 defect structures with PBEsol, and then, with r²SCAN+rVV10, the best at each charge that the defect held. A relaxation stops, often at its first step in the second functional, once it is predicted to gain under 4 meV more in the first or 8 meV in the second, and that gain is counted. One that runs out of steps may have up to 50 meV left. The size correction (after Kumagai and Oba) uses a static permittivity of 14.8 to 15.1 by axis.", "Where Fe has a partly filled d or f shell, its levels are less sure, since its structures and spins come from semilocal functionals, and a hybrid too can misplace such a shell.", "An electron that might trap itself beside it wasn't sought. Only the nearest neighbours are listed, so longer bonds may be left out.", "The remaining notes are on the crystal's structure and ground state.", "Without spin–orbit coupling, a narrow gap in r²SCAN+rVV10 of a compound of Sb, Te, Hg or Tl can be too wide as well as too narrow.", "With spin–orbit coupling a gap in r²SCAN+rVV10 is usually too narrow, so it needn't be nearer the real one than the gap without."], "values": {"host_band_gap_eV": 1.18, "stable_charges": [0, -1], "transition_levels": [{"charges": "0/-1", "above_valence_band_eV": 0.8, "below_conduction_band_eV": 0.37}]}, "structure": {"cell": {"a": 6.038, "c": 11.898}, "sites": [["Zn", "4a", 0, 0, 0], ["Si", "4b", 0, 0, 0.5], ["Sb", "8d", 0.2541, 0.25, 0.125]], "relaxed_in": "r²SCAN+rVV10", "starting_structure": "a calculated one from the Alexandria database"}, "ground_state": {"method": "r²SCAN+rVV10", "program": "our DFT code", "energy_above_hull_meV_per_atom": 40, "magnetic_order": "none"}, "notes_on_the_results": {"notes": ["VASP then ran HSE06 on four of the defect's structures and on the perfect cell, with the atoms held. Those are the states that were stable in r²SCAN or might become so, with any other spin that lay lowest in PBEsol but that neither of the two could hold, and the hybrid hasn't tested any other charge. The valence-band top is the perfect cell's highest level, moved by r²SCAN's step from its k-point to the true top, and the gap of 1.2 eV is HSE06's by our DFT code. These values leave out spin–orbit coupling, which narrows the ground state's gap by 0.19 eV.", "As the Fermi level rises through the gap, the defect's charge goes from 0 to −1. (0/−1) lies 0.80 eV above the valence-band top and 0.37 eV below the conduction-band bottom. No positive state was found to be stable in the gap (though the crossing (+1/0) lies only 0.39 eV inside the valence band).", "Counting from the valence-band top, the study from r²SCAN+rVV10's energies, in the same gap, has (0/−1) at 0.46 eV.", "At a charge of 0, with four unpaired electrons and 95% of the atoms' spin on one Fe, it has 4 Sb at 2.59 Å, where Zn had 4 Sb at 2.62 Å. At a charge of −1, with three unpaired electrons and 95% of the atoms' spin on one Fe, it has 4 Sb at 2.54 Å, where Zn had 4 Sb at 2.62 Å."]}, "run_times": {"this_property": ["Our DFT code, r²SCAN single point, 2 runs (8 atoms): 7 s (75 k-points) and 12 s (200 k-points) on 4 vCPUs (AMD EPYC).", "Our DFT code, r²SCAN single point with band energies, 2 runs (8 atoms, 5×5×5 k-mesh): 12 s (bands at 24 k-points) and 17 s (bands at 70 k-points) on 4 vCPUs (AMD EPYC).", "Our DFT code, HSE06 single point with band energies (8 atoms, 75 k-points, bands at 5 k-points): 73 s on 16 vCPUs (Intel Xeon).", "Our DFT code, r²SCAN single point with band energies (8 atoms, 5×5×5 k-mesh, bands at 4 k-points): 13 s on 4 vCPUs (Intel Xeon).", "Our DFT code, r²SCAN DFPT Γ-point phonons, permittivity and Born charges with their ground state (8 atoms, 5×5×5 k-mesh, 9×9×9 k-mesh for the density and further k-points of its own for the field's response): 2.8 min on 16 vCPUs (Intel Xeon).", "pydefect, finite-size charge corrections, 43 runs: 1 to 3 s each on 4 vCPUs, summing to 1.8 min.", "Its runs, timed or not, include those on the perfect crystal, and the semilocal search for the defect's structures."]}}